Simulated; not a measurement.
{"formula": "K3NaNp2O9", "space_group": "P-3m1", "property": "refractive index and optical absorption", "method": {"name": "r²SCAN with spin–orbit coupling, by independent particles, with the shift that would give HSE06's gap without the coupling, and without excitons, local fields or phonons", "program": "dft", "known_error": "In our tests it missed 15 measured gaps of compounds of Tl, Pb or Bi by 0.4 eV on average, mostly too low, and eight refractive indices were 4% too high."}, "notes": ["Each transition is smeared by 0.1 eV, which limits how well an onset is placed.", "The remaining notes are on the crystal's structure and ground state.", "Where empty 5f levels set the gap, that in r²SCAN can be far narrower than a hybrid functional's, and we haven't tested it against measurement.", "With spin–orbit coupling a gap in r²SCAN is usually too narrow, so it needn't be nearer the real one than the gap without."], "caution": "Some of these results are doubtful; see the notes after them.", "structure": {"cell": {"a": 6.016, "c": 7.427}, "sites": [["K", "1a", 0, 0, 0], ["K", "2d", "1/3", "2/3", 0.3513], ["Na", "1b", 0, 0, 0.5], ["Np", "2d", "1/3", "2/3", 0.8361], ["O", "3e", 0.5, 0, 0], ["O", "6i", 0.1813, 0.8187, 0.6895]], "relaxed_in": "r²SCAN", "starting_structure": "a calculated one from the Alexandria database"}, "values": {"refractive_index_at_long_wavelengths": 2.04, "electronic_permittivity": 4.17, "refractive_index_at_589_nm": 2.15, "refractive_index_at_589_nm_by_polarisation": {"across c": 2.15, "along c": 2.17}, "birefringence_at_long_wavelengths": 0.014, "birefringence_at_589_nm": 0.023, "abbe_number": null, "onset_of_direct_absorption_at_1_per_μm_eV": 2.54, "onset_above_band_gap_eV": 0.2, "onset_of_direct_absorption_at_10_per_μm_eV": 3.78, "direct_absorption_at_589_nm_per_μm": 0, "efficiency_of_an_ideal_solar_cell_0.5_μm_thick_by_direct_absorption_percent": 10.7}, "ground_state": {"method": "r²SCAN", "program": "dft", "energy_above_hull_meV_per_atom": 66, "magnetic_order": "none"}, "notes_on_the_results": {"notes": ["Every transition is moved up by 1.67 eV, which without the coupling would make the least direct gap 2.83 eV, as in HSE06. The coupling narrows r²SCAN's least direct gap by 0.49 eV, to 0.67 eV, which the shift makes 2.34 eV. It narrows r²SCAN's band gap by 0.49 eV, and the same change turns the 2.83 eV in HSE06 into 2.34 eV.", "The polarisations' onsets lie close together: their spread, from where one reaches 1 per μm to where all do, is 0.02 eV.", "Up to 9 eV, the mean ε₂, smoothed by 0.1 eV, has peaks of 3.7 at 4.8 eV and 3.9 at 7.7 eV.", "The mean index rises by 0.1565 from 656 to 486 nm, for an Abbe number of 7.4, which doesn't count, since the crystal absorbs at or near those wavelengths.", "Sunlight (AM1.5G) offers 8.3 mA/cm² above the band gap of 2.34 eV, of which a film 500 nm thick on a mirror, with no reflection at its front, absorbs 5.7. With only the radiative loss of a perfect absorber with that gap, a film's efficiency would be 10.7%. That is as uncertain as the absorption near the edge.", "Without the coupling, by the same functional and shift, absorption would reach 1 per μm at 3.38 eV, which is 0.55 eV above its band gap of 2.83 eV; the spread between polarisations would be 0.17 eV; the index at 589 nm would be 2.14; the Abbe number would be 13.5; a film's efficiency would be 2.0%.", "With an empty 5f shell, the real absorption can begin far under HSE06's gap. UO₃'s begins about 1 eV under it (Wei et al., Chem. Sci. 16, 6744, 2025), and uranyl salts absorb from 2.5 eV (Skrodzki et al., Sci. Rep. 8, 11629, 2018), though our HSE06 gives UO₂F₂ a gap of 5.0 eV. The shift exceeds the unshifted direct gap with the coupling, so the strength of the absorption near the edge is uncertain. r²SCAN misplaces the f levels of Np, so the transitions from or to them are unreliable.", "HSE06's own gap with the coupling is 2.21 eV, where this spectrum takes 2.34."]}, "run_times": {"this_property": ["HSE06 single point with band energies (15 atoms, 100 k-points, bands at 4 k-points): 2.5 min on 16 vCPUs (Intel Xeon).", "r²SCAN+SOC single point with band energies (15 atoms, 36 k-points, with a search for the band edges over many further k-points): 67 s on 16 vCPUs (Intel Xeon).", "r²SCAN+SOC single point with independent-particle optics (15 atoms, 144 k-points, 3,888-point k-mesh for the optics, 146 empty bands): 25 min on 32 vCPUs (Intel Xeon).", "r²SCAN single point with independent-particle optics (15 atoms, 144 k-points, 3,888-point k-mesh for the optics, 73 empty bands): 3.2 min on 16 vCPUs (Intel Xeon).", "r²SCAN single point with independent-particle optics (15 atoms, 100 k-points, 73 empty bands, k·p interpolation between the k-points): 11 min on 4 vCPUs (Intel Xeon).", "Together these used 16 vCPU-hours."]}}